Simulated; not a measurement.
{"formula": "RbMnVCl6", "space_group": "C2", "property": "effective masses", "method": {"name": "r²SCAN+U+rVV10 without spin–orbit coupling or phonons, as the bare bands' conductivity masses, averaged over each edge's carriers at 300 K", "program": "The DFT code and BoltzTraP2 26.3.1"}, "notes": ["A carrier's mass is the harmonic mean over directions.", "The distance to the next band is the least at one k-point, among the states within 0.1 eV of the edge.", "A density-of-states mass is that of one band with both spins which would hold as many carriers.", "The moments are held in their order, which a real crystal may have lost at 300 K. Another order, even of nearly the same energy, can halve or double a heavy mass.", "Values are capped at 50 mₑ. A heavier mass is only rough, and the interpolation's noise can make it far too light.", "These masses can depend strongly on the U, and with the same U two codes differed by a quarter in one of our tests. Real carriers in such a crystal may hop as small polarons, which are left out.", "Coordinates of k are in the reciprocal axes of the conventional cell.", "The remaining notes are on the crystal's structure and ground state.", "The crystal's structure is within 0.1 Å of space group P312.", "In our tests on five chlorides and bromides, the gap in r²SCAN with a U was up to 1.5 eV too narrow.", "r²SCAN+U+rVV10 can choose the wrong magnetic order, or give one to a crystal that really has none.", "With a U, an order of the d orbitals can distort a crystal far more than it really does."], "caution": "Some of these results are doubtful; see the notes after them.", "values": {"electron_mass_mₑ": 10, "electron_masses_by_direction_mₑ": {"at 2° from the normal to the bc plane": 5.8, "along b": 8.6, "at 2° from c": "over 50"}, "electron_density_of_states_mass_mₑ": 5.5, "effective_density_of_conduction_states_at_300_K_per_cm3": 3.2e+20, "conduction_bottom_at": "zone-boundary point k = (0, 1, 0)", "distance_to_the_next_conduction_band_of_its_spin_eV": 1.48, "distance_to_the_conduction_bottom_of_the_other_spin_eV": 1.24, "hole_mass_mₑ": 11, "hole_masses_by_direction_mₑ": {"along b": 6.2, "at 4° from a": 11, "at 4° from the normal to the ab plane": 45}, "hole_density_of_states_mass_mₑ": 9.8, "effective_density_of_valence_states_at_300_K_per_cm3": 7.7e+20, "valence_top_at": "zone-boundary point k = (0, 0, 0.5)", "distance_to_the_next_valence_band_of_its_spin_eV": 0.0, "distance_to_the_valence_top_of_the_other_spin_eV": 1.22}, "structure": {"cell": {"a": 6.4, "b": 11.09, "c": 7.186, "beta": 90.35}, "sites": [["Rb", "2a", 0, 0, 0], ["Mn", "2b", 0, 0.3331, 0.5], ["V", "2b", 0, 0.6674, 0.5], ["Cl", "4c", 0.125, 0.5075, 0.6969], ["Cl", "4c", 0.1727, 0.8105, 0.6947], ["Cl", "4c", 0.1951, 0.1795, 0.6931]], "relaxed_in": "r²SCAN+U+rVV10 (U = 1.7 eV on Mn and 1 eV on V)", "starting_structure": "a calculated one from the Alexandria database"}, "ground_state": {"method": "r²SCAN+U+rVV10", "program": "dft", "energy_above_hull_meV_per_atom": 25, "magnetic_order": "ferromagnetic", "kind_of_order_is_decided_in_this_method": false}, "notes_on_the_results": {"notes": ["Electrons, whose edge lies at the zone-boundary point k = (0, 1, 0): 5.82 mₑ at 2° from the normal to the bc plane, 8.62 along b and 130 at 2° from c, with a harmonic mean of 10.2. Their density-of-states mass, that of one band with both spins which would hold as many carriers as all their valleys do, is 5.48 mₑ. At the edge's own wavevector, the next band of its spin lies 1.66 eV higher. Among the states within 0.1 eV of the edge, that vertical distance falls to about 1.48 eV. The other spin's edge lies about 1.24 eV higher.", "The gap of these bands, 1.37 eV, is well under HSE06's, 2.63, but HSE06 can overstate the gaps of such compounds, so either may be the nearer.", "The remaining notes are on the crystal's structure and ground state.", "The crystal's relaxation began in space group P312 with 9 atoms in the primitive cell, and didn't keep that symmetry.", "The magnetic order is undecided, since the lowest states are too close to rank with confidence."], "on_the_method": {"known_error": "We have no test on magnets or on bands as narrow as its electrons' and holes', whose masses depend strongly on the functional and the U, and whose real carriers often hop as small polarons."}}, "run_times": {"this_property": ["r²SCAN+U+rVV10 single point with band energies, 5 runs (9 atoms, 160 k-points, spin-polarised): from 13 s (bands at 95 k-points) to 54 s (bands at 320 k-points) on 16 vCPUs, summing to 2.3 min.", "BoltzTraP2, band interpolation and Boltzmann transport (9 atoms, 5 bands, 429 irreducible k-points): 8 s on 4 vCPUs (AMD EPYC).", "Together these used 37 vCPU-minutes."]}}